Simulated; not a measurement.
{"formula": "SrIn2P2", "space_group": "P6_3/mmc", "property": "point defect", "of": {"defect": "N on P's site"}, "method": {"name": "HSE06 supercell at one k-point, with the atoms held where r²SCAN+rVV10 left them after a search in PBEsol, and corrected for its size", "program": "VASP 6.6.1, with our DFT code for the band gap and the permittivities, and pydefect 0.10.1 for the correction", "known_error": "This sort of defect wasn't checked systematically, but donors' levels deeper than 0.1 eV were 0.3 eV from measured ones on average, and anion vacancies' 0.5 eV."}, "notes": ["Charges from +2 to −2 were calculated, in a supercell of 70 atoms whose images lie 10.9 Å apart. There, at one mean-value k-point, away from Γ, VASP relaxed 16 defect structures with PBEsol, and then, with r²SCAN+rVV10, the best at each charge that the defect held. A relaxation stops, often at its first step in the second functional, once it is predicted to gain under 4 meV more in the first or 8 meV in the second, and that gain is counted. One that runs out of steps may have up to 50 meV left. The size correction (after Kumagai and Oba) uses a static permittivity of 14.6 to 17.9 by axis.", "An electron that might trap itself beside it wasn't sought. Only the nearest neighbours are listed, so longer bonds may be left out."], "caution": "The crystal's structure or ground state is in some doubt; see the notes after the results.", "values": {"host_band_gap_eV": 1.02, "stable_charges": [0], "transition_levels": []}, "structure": {"cell": {"a": 4.105, "c": 17.855}, "sites": [["Sr", "2a", 0, 0, 0], ["In", "4f", "1/3", "2/3", 0.1722], ["P", "4f", "1/3", "2/3", 0.6087]], "relaxed_in": "r²SCAN+rVV10", "starting_structure": "a measured one from the Crystallography Open Database"}, "ground_state": {"method": "r²SCAN+rVV10", "program": "our DFT code", "energy_above_hull_meV_per_atom": 0, "magnetic_order": "none"}, "notes_on_the_results": {"notes": ["VASP then ran HSE06 on three of the defect's structures and on the perfect cell, with the atoms held. Those are the states that were stable in r²SCAN or might become so, and the hybrid hasn't tested any other charge. The valence-band top is the perfect cell's highest level, moved by r²SCAN's step from its k-point to the true top, and the gap of 1.0 eV is HSE06's by our DFT code.", "The defect is neutral at every Fermi level, with no level found in the gap. No positive state was found to be stable in the gap. No negative state was found to be stable in the gap (though the crossing (0/−1) lies only 0.06 eV inside the conduction band).", "Counting from the valence-band top, the study from r²SCAN+rVV10's energies, in the same gap, has (0/−1) at 1.00 eV.", "At a charge of 0, it has 3 In at 2.35 Å and 3 Sr at 2.84 Å, where P had 3 In at 2.63 Å and 3 Sr at 3.06 Å.", "The remaining notes are on the crystal's structure and ground state.", "Learned potentials relaxed some other structures of this formula and put them higher, and DFT didn't calculate them, so one may still be lower.", "At its size, the gap in r²SCAN+rVV10 is typically 20 to 40% too narrow, by our tests, and can be under half the real one."]}, "run_times": {"this_property": ["Our DFT code, r²SCAN single point, 2 runs (10 atoms): 7 s (72 k-points) and 9 s (243 k-points) on 4 vCPUs (AMD EPYC).", "Our DFT code, r²SCAN single point with band energies, 3 runs (10 atoms): from 9 s (128 k-points, bands at 13 k-points) to 19 s (128 k-points, bands at 66 k-points) on 4 vCPUs (AMD EPYC), summing to 38 s.", "Our DFT code, HSE06 single point with band energies (10 atoms, 98 k-points, bands at 1 k-point): 42 s on 16 vCPUs (AMD EPYC).", "Our DFT code, r²SCAN DFPT Γ-point phonons, permittivity and Born charges with their ground state (10 atoms, 128 k-points, further k-points of its own for the field's response): 60 s on 16 vCPUs (AMD EPYC).", "pydefect, finite-size charge corrections, 20 runs: 2 to 3 s each on 4 vCPUs, summing to 44 s.", "Its runs, timed or not, include those on the perfect crystal, and the semilocal search for the defect's structures."]}}